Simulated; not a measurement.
{"formula": "Cs2LaGdO4", "space_group": "P-3m1", "property": "Mössbauer parameters", "of": {"nucleus": "155Gd"}, "method": {"name": "r²SCAN", "program": "dft", "known_error": "In our tests its isomer shifts missed 17 measured ones by 0.02 mm/s on average, of a range of 0.7."}, "notes": ["The parameters are for atoms at rest. Velocities are for the γ ray of 86.5 keV. The coupling is eQVzz, for the ground level's tabulated quadrupole moment Q of +1270 mb (Stone, IAEA, INDC(NDS)-0833, 2021).", "The isomer shift is against a source in SmPd₃, from the density at the nucleus by a straight line that is fitted to the measured shifts of 17 sites. Thirteen of those sites are in closely related silicides, and none is in an oxide. In our tests on three metals, Vzz was 0.4 to 1.6 times the measured one.", "Spin–orbit coupling is left out, which can move the gradients at and beside Gd. In our tests it moved some heavy elements' by next to nothing, and Bi's in Bi₂Se₃ by over half.", "The gradients are those of the magnetic state, whose order, uneven filling of the orbitals or slight distortion can give a site a gradient or an asymmetry that the structure's symmetry forbids.", "The remaining notes are on the crystal's structure and ground state.", "The gap in r²SCAN is typically 20 to 30% too narrow, by our tests.", "r²SCAN can choose the wrong magnetic order, or give one to a crystal that really has none."], "structure": {"cell": {"a": 3.678, "c": 13.742}, "sites": [["Cs", "2d", "1/3", "2/3", 0.2538], ["La", "1a", 0, 0, 0], ["Gd", "1b", 0, 0, 0.5], ["O", "2d", "1/3", "2/3", 0.5808], ["O", "2d", "1/3", "2/3", 0.9114]], "relaxed_in": "r²SCAN", "starting_structure": "a calculated one from the Open Quantum Materials Database"}, "values": {"sites": {"Gd": {"isomer_shift_mm_per_s": 0.55, "quadrupole_coupling_mm_per_s": 10.8, "Vzz_1e21_V_per_m2": 24.5, "asymmetry": 0.0, "Vzz_axis": "along c"}}}, "ground_state": {"method": "r²SCAN", "program": "dft", "energy_above_hull_meV_per_atom": 16, "magnetic_order": "antiferromagnetic"}, "notes_on_the_results": {"notes": ["No hyperfine field is given, since in our tests at Eu and Gd its contact part was 3 to 8 times the whole measured field."]}, "run_times": {"this_property": ["r²SCAN single point with electric field gradients (16 atoms, 144 k-points, spin-polarised): 50 s on 16 vCPUs (Intel Xeon)."]}}